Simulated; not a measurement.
{"formula": "Ba2RhAuAs2", "space_group": "P-6m2", "property": "altermagnetism and spin splitting", "method": {"name": "r²SCAN+rVV10", "program": "dft", "known_error": "Its classing of a given order agreed with a second analysis for all 137 antiferromagnets in our tests, so it is as sure as the calculated order and structure."}, "notes": ["The values leave out spin–orbit coupling.", "The remaining notes are on the crystal's structure and ground state.", "The magnetic orders were compared without spin–orbit coupling, which is strong on Rh, and can change which is lowest."], "caution": "The crystal's structure or ground state is in some doubt; see the notes after the results.", "structure": {"cell": {"a": 4.367, "c": 9.465}, "sites": [["Ba", "2g", 0, 0, 0.2419], ["Rh", "1c", "1/3", "2/3", 0], ["Au", "1f", "2/3", "1/3", 0.5], ["As", "1d", "1/3", "2/3", 0.5], ["As", "1e", "2/3", "1/3", 0]], "relaxed_in": "r²SCAN+rVV10", "starting_structure": "a calculated one from the Open Quantum Materials Database"}, "values": {"is_altermagnet": false, "largest_spin_moment_within_a_sphere_μB": 0.3}, "ground_state": {"method": "r²SCAN+rVV10", "program": "dft", "energy_above_hull_meV_per_atom": 93, "magnetic_order": "antiferromagnetic", "kind_of_order_is_decided_in_this_method": false}, "notes_on_the_results": {"notes": ["In the calculated order, spins are parallel out to 8.73 Å, and opposed in all of the Rh–Rh pairs at 9.46 Å and in all at 10.42 Å. The real crystal's pattern can be another.", "It isn't an altermagnet, since a translation takes one spin's atoms to the other's, which makes the two spins' bands the same at every k-point. None of the orders that were searched is one.", "The remaining notes are on the crystal's structure and ground state.", "The magnetic order is undecided, since the lowest states are too close to rank with confidence. DFT often gives a metal weak moments that the real one lacks, so this one's may not be real."]}}